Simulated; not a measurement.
{"formula": "Li2NbVS4", "space_group": "P-6m2", "property": "magnetic ordering temperature, exchange couplings and magnons", "method": {"name": "r²SCAN linear response, with a classical Monte Carlo", "program": "The DFT code and UppASD 6.0.2", "known_error": "On insulators it came within a fifth of the measured ordering temperature for 10 of 16 in our first test, but within a quarter for only 3 of 11 in a second, where it gave 0.5 to 5 times the measured one."}, "notes": ["These values belong to the calculated collinear order, which may well not be the real one, and another order would have others.", "The spins are turned slightly, with all the electrons free to relax, and the energy is mapped on E = −Σ J e·e over pairs of unit vectors, so a positive J favours parallel spins.", "The response is on a k-mesh of 64 points, with 332 empty bands and a smearing of 0.05 eV.", "The model leaves out anisotropy, which can hold a collinear order against a small gain.", "The Curie–Weiss temperature is much rougher than an ordering temperature, and can have the wrong sign where couplings compete.", "A coupling's neighbours are the number of such pairs that an atom of its first site has, on average.", "With the same couplings, quantum spins S would have mean-field and Curie–Weiss temperatures (S + 1)/S times as large as these classical ones.", "The remaining notes are on the crystal's structure and ground state.", "A non-collinear magnetic order, of which none was calculated, may be lower.", "r²SCAN can choose the wrong magnetic order, or give one to a crystal that really has none."], "caution": "Some of these results are doubtful; see the notes after them.", "values": {"neel_temperature_K": null, "mean_field_temperature_K": null, "curie_weiss_temperature_K": -1480, "model_keeps_the_order": false, "magnon_bandwidth_meV": null, "mean_spins_with_what_they_induce_μB": {"V": 1.11}, "chief_couplings": [{"pair": "V–V", "distance_Å": 3.34, "neighbours": 2, "spins": "opposed", "J_meV": -83.6}, {"pair": "V–V", "distance_Å": 3.34, "neighbours": 4, "spins": "half opposed", "J_meV": -38.6}, {"pair": "V–V", "distance_Å": 5.79, "neighbours": 6, "spins": "33% opposed", "J_meV": -8.5}, {"pair": "V–V", "distance_Å": 6.69, "neighbours": 2, "spins": "parallel", "J_meV": -3.1}, {"pair": "V–V", "distance_Å": 6.69, "neighbours": 2, "spins": "opposed", "J_meV": -1.2}, {"pair": "V–V", "distance_Å": 6.69, "neighbours": 2, "spins": "opposed", "J_meV": 0.4}]}, "structure": {"cell": {"a": 3.344, "c": 12.762}, "sites": [["Li", "2g", 0, 0, 0.2534], ["Nb", "1a", 0, 0, 0], ["V", "1b", 0, 0, 0.5], ["S", "2h", "1/3", "2/3", 0.1238], ["S", "2i", "2/3", "1/3", 0.3854]], "relaxed_in": "r²SCAN", "starting_structure": "a calculated one from the Open Quantum Materials Database"}, "ground_state": {"method": "r²SCAN", "program": "dft", "energy_above_hull_meV_per_atom": 18, "magnetic_order": "antiferromagnetic"}, "notes_on_the_results": {"notes": ["In this calculation it is an insulator, with a gap of 0.11 eV. That is judged on a k-mesh, between whose points so narrow a gap may close.", "All of one atom's couplings add up to: V +179 meV. In such a sum each counts as positive where it favours this order. The model fades them out between 7 and 14 Å, and each sum is of the faded ones, though the chief couplings are given whole. Pairs that the crystal's symmetry relates have different couplings in this order, which no Heisenberg model on a rigid lattice would give. One cause may be that the order strains the cell, so that the pairs' lengths differ from those listed by up to 0.02 Å. The couplings are therefore averaged for all but the magnons, and then add up to: V +92.0 meV. In the model, parallel spins lie 238 meV per spin above this order, with the structure held.", "Cooled in UppASD, the model ends in a spiral or canted state, 13 meV per spin below this order. That gain is 21.5% of the cooled state's energy. In that state the V–V pairs at 3.34 Å that are opposed in this order have a mean cosine of 0.00, and the V–V pairs at 3.34 Å that are parallel in this order have a mean cosine of −1.00.", "In a classical Monte Carlo (UppASD) the cooled state orders at 79 K, against 453 K in mean field. Since that state isn't the collinear order that was calculated, neither of its temperatures is given as a value. Couplings from small turns may not hold so far from the calculated order, so they suggest only that turning some spins would lower it. In one direction its order has next to no stiffness, since its layers or chains are hardly coupled or since couplings cancel, and a lone layer or chain of such spins never quite orders. So the Monte Carlo's figure is only an estimate: the temperature at which the order spreads across the finite sample that was simulated, or across one of its layers. Whether and where the real crystal orders would depend on its anisotropy and on quantum fluctuations, which are left out.", "The remaining notes are on the crystal's structure and ground state.", "In its magnetic order, a distortion shifts atoms by up to 0.01 Å, which is averaged out in the structure that is given.", "Calculated moments can open a gap as narrow as this crystal's in one that is really a metal, as r²SCAN's do in TaSe₂, though a real gap may also be wider."]}, "run_times": {"this_property": ["r²SCAN single point (32 atoms, 36 k-points, spin-polarised, light settings): 13 s on 16 vCPUs (Intel Xeon).", "r²SCAN single point with exchange couplings (32 atoms, 64 k-points, spin-polarised): 18 min on 16 vCPUs (Intel Xeon).", "UppASD, classical Heisenberg Monte Carlo temperature scan with the model's ground state and spin waves (4 spins and 148 couplings per cell, supercells of some thousands of spins): 41 s on 16 vCPUs (AMD EPYC).", "Together these used 5.0 vCPU-hours."]}}